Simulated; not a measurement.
{"formula": "AlHf4N3", "space_group": "P6_3/mmc", "property": "Bader charges", "method": {"name": "r²SCAN, with Bader's analysis of the density", "program": "our DFT code", "known_error": "In our tests on over 100 crystals, our DFT code's and VASP's mean charges of an element differed by 0.01 e in the median, and by about 0.3 e at most, in perchlorates, where our DFT code's match a calculation with all the electrons."}, "notes": ["Sites are numbered by element in the order of the structure's list, and are given only where an element's atoms differ by 0.05 e or more.", "A Bader charge is not an oxidation state: in a salt it's usually smaller, and in an alloy it also counts how the atoms share the space.", "Our own script averages the atoms' charges, and gives any maximum of the density on a bond between two like atoms of a non-metal or metalloid to those atoms.", "Electrons between the atoms, as in an electride, count as an atom's unless the density has a maximum there.", "The values leave out spin–orbit coupling."], "structure": {"cell": {"a": 3.187, "c": 24.76}, "sites": [["Al", "2c", "1/3", "2/3", 0.25], ["Hf", "4e", 0, 0, 0.1578], ["Hf", "4f", "1/3", "2/3", 0.0549], ["N", "2a", 0, 0, 0], ["N", "4f", "1/3", "2/3", 0.6048]], "relaxed_in": "r²SCAN", "starting_structure": "a calculated one, made by putting other elements into a structure from the Materials Project or the Crystallography Open Database and relaxing it with the learned potential PET-OMat"}, "values": {"mean_charges_e": {"Al": -0.83, "Hf": 1.7, "N": -1.99}, "charges_of_unlike_sites_e": {"Hf1": 1.34, "Hf2": 2.06}, "mean_basin_volumes_Å3": {"Al": 21.7, "Hf": 12.9, "N": 11.9}}, "ground_state": {"method": "r²SCAN", "program": "our DFT code", "energy_above_hull_meV_per_atom": 21, "magnetic_order": "none"}, "run_times": {"this_property": ["Our DFT code, r²SCAN single point with Bader charges (16 atoms, 512 k-points): 64 s on 4 vCPUs (AMD EPYC)."]}}